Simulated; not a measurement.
{"film": "amorphous In–Ga–Zn oxide (In:Ga:Zn = 2:3:1)", "defect": "one added H", "method": "Plane-wave PAW DFT in VASP 6.6.1, with the potentials In_d, Ga_d_GW, Zn, O and H, at 450 eV, in a periodic amorphous cell of about 72 metal atoms, made self-consistent at the one k-point (¼, ¼, ¼). Each run begins with a rough one in PBEsol, which in a charged cell gives a BRMIX warning, as it starts from neutral atoms. Every run is a single point at a structure that r²SCAN relaxed in our DFT code, in a cell that a learned potential had quenched. A defect's structure is a minimum from a search about one site. It needn't be the lowest there, nor its charge the stable one. The cell has one defect for about 100 O, and a uniform background cancels any charge. Its O are matched to the perfect film's by the least movement, which also names any vacant site, and a distance from the defect is from the nearest of that site and its H. r²SCAN and LAK are meta-GGAs, and HSE06 is a screened hybrid. A shift is a core electron's binding energy, as XPS sees it, less its element's mean in the perfect cell. An initial-state shift has no hole, and is that of the depth of r²SCAN's 1s level, for the metals too. A shift with the hole comes from the cost in total energy of taking an electron from one atom's O 1s, In 3d, Ga 2p or Zn 2p shell and out of the cell, while the valence electrons relax, without spin, and the atoms and the other core electrons are held. That cost less the 1s level's depth is set against its mean over eight O, or two atoms of that metal, drawn at random from the perfect cell, and the difference is added to the initial-state shift. A defect's cell is aligned with the perfect one on the levels of the half of the atoms that lie furthest from the defect. The atoms described are any hydroxyl's O, the nearest metal to any H on metal and, where electrons are trapped, the nearby metal or pair of metals whose spheres gain most s electrons in r²SCAN. Beside an H, those must also match the metals that hold the electrons in our DFT code. If that leaves no O or no metal, the most changed one is added, which is that within 4 Å whose 1s level the defect moves most, up or down. In, Ga and Zn count as bonded to O within 2.65, 2.35 and 2.5 Å, and to H within 2.45, 2.2 and 2.25, and H to O within 1.3.", "film's_making": "The film is modelled by 8 cubic, periodic and stoichiometric cells of 174 atoms, with no surface and no hydrogen of their own. A learned potential cooled each from a melt, at 10 K/ps from 1,900 to 700 K, at no pressure. r²SCAN relaxed the cells to zero pressure, though a cube keeps a shear stress of about 1 GPa, and aged them: it put a vacancy (neutral, and +2) or a proton at each O, or a hydride beside each metal atom, relaxed, undid that and relaxed again, and kept any form that was over 0.04 eV lower with no O–O or metal–metal bond. A wider search can still find lower ones. A sputtered or ALD film isn't made so, and its structure may differ.", "known_errors": "An initial-state shift can have the wrong sign beside a defect: in our first 450 or so defects, r²SCAN's hole added 0.4 to 1.0 eV at a hydroxyl, and took 0.3 to 1.0 eV from a metal with trapped electrons, 0.2 ± 0.1 from a hydride's metal and 0.1 ± 0.2 from an O beside a vacancy. Beside a charged defect that was alone, with no free carriers, the shifts would be roughly 0.2 eV higher for each positive charge and lower for each negative one, which can be 100% of them, and that isn't added. The few drawn atoms leave the zero of the shifts with a hole unsure by about 0.04 eV, or 8% of a shift of 0.5 eV. In five defects' cells, a cutoff of 600 eV or four k-points moved r²SCAN's shifts by at most 0.01 eV, or 2% of their mean size. Between gases, such shifts were within about 5% of those of PySCF with all electrons, though each metal had only two or three gases. No larger cell was tried, and no second code has repeated a film.", "lab_check": "Against hydroxyls' measured O 1s shifts in eight crystalline hydroxides and oxyhydroxides, r²SCAN's were 14% (0.16 eV) off on average, mostly too small, which passes our bar of 25%. LAK's and HSE06's were 12% off. In amorphous InGaZnO₄, ZnGa₂O₄ and ZnAl₂O₄, seven separations of O 1s from a metal's line, less the same in that metal's own oxide, were 92% (0.23 eV) off in r²SCAN, which misses that bar, though the sources themselves scatter by 0.1 to 0.3 eV. The shifts of metal–metal bonds in GaSe and InSe had the right sign and were 33% too small, but are too few for a test. No shift at a vacancy or a hydride was checked.", "series": "XPS shifts: added H atoms in amorphous In–Ga–Zn oxide (In:Ga:Zn = 2:3:1)", "cell": {"name": "cell 4, site 97", "atoms_with_no_defect": "In24 Ga36 Zn12 O102", "side_Å": 13.04, "film's_density_g/cm³": 5.81}, "charge": "−1", "hydrogen_is": "a hydroxyl", "atoms_within_4_Å_of_the_defect_or_described_below,_by_their_numbers_in_this_cell,_xyz_in_Å": "H 174: 0.00 0.00 0.00; O 124: -0.55 -0.71 0.38; O 80: 1.03 1.12 -0.84; In 14: 2.42 0.63 0.68; Ga 37: -1.45 -0.65 2.09; O 152: 2.07 -1.57 0.49; In 2: -1.99 -1.65 -0.90; Ga 43: -0.10 2.59 -0.97; O 147: 1.12 1.76 1.84; O 120: -0.92 -0.71 -2.54; In 1: 1.05 0.03 -2.63; O 74: 0.17 -1.00 2.96; Ga 58: 1.13 -2.19 1.94; O 160: -1.91 1.22 2.19; Ga 45: -2.87 1.60 0.63; O 133: -3.21 0.50 -0.84; O 169: -2.82 -1.46 1.09; O 155: -1.74 2.91 -0.08; O 97: -0.91 2.12 -2.54; Zn 66: -0.44 2.66 2.44; O 129: -0.74 -3.43 -1.09; In 17: 3.70 -0.97 -2.61", "about_this_form": ["Its H is bonded as at charge +1, and metals nearby trap the two further electrons. Except in Ga-rich films with no In, such forms nearly always lie over their site's form at +1 in HSE06, even with the Fermi level at the conduction edge.", "The film doesn't go back once this defect is undone, so its changes include a lasting rearrangement."], "atoms": [{"line": "O 1s of atom 124", "is": "a hydroxyl's O", "neighbours_(and_how_many_O_each_metal_has)": "Ga at 1.93 Å (5 O), In at 2.14 Å (6 O); H at 0.977 Å", "from_the_defect_Å": 0.98, "in_the_perfect_film": "Zn at 2.04 Å (4 O), In at 2.09 Å (5 O), In at 2.11 Å (5 O), In at 2.31 Å (6 O)", "moved_from_there_Å": 2.87, "initial-state_shift_in_r²SCAN_eV": -0.25, "of_which_the_change_from_the_perfect_film_eV": -0.47, "shift_with_the_hole_eV": {"r²SCAN": 0.41, "LAK": 0.55, "HSE06": 0.39}}, {"line": "In 3d of atom 17", "is": "a metal with a share of the trapped electrons", "neighbours": "O at 2.09, 2.16, 2.31 and 2.54 Å; nearest metal In at 2.83 Å", "from_the_defect_Å": 4.63, "in_the_perfect_film": "O at 2.05, 2.09, 2.11, 2.23 and 2.36 Å; nearest metal Ga at 3.10 Å", "moved_from_there_Å": 0.42, "s_electrons_gained_in_r²SCAN": 0.12, "initial-state_shift_in_r²SCAN_eV": 0.39, "of_which_the_change_from_the_perfect_film_eV": 0.11, "shift_with_the_hole_eV": {"r²SCAN": -0.1, "LAK": -0.09, "HSE06": -0.11}}, {"line": "In 3d of atom 1", "is": "a metal with a share of the trapped electrons", "neighbours": "O at 2.10, 2.10 and 2.10 Å; nearest metal In at 2.83 Å", "from_the_defect_Å": 2.84, "in_the_perfect_film": "O at 2.04, 2.07, 2.09, 2.09 and 2.32 Å; nearest metal Zn at 3.06 Å", "moved_from_there_Å": 0.41, "s_electrons_gained_in_r²SCAN": 0.11, "initial-state_shift_in_r²SCAN_eV": 0.06, "of_which_the_change_from_the_perfect_film_eV": 0.36, "shift_with_the_hole_eV": {"r²SCAN": -0.41, "LAK": -0.46, "HSE06": -0.43}}], "other_atoms_within_4_Å": {"columns": "the atom (and its neighbours), its distance from the defect in Å, its initial-state shift in r²SCAN, and the change in that from the perfect film, in eV", "rows": ["O 80 (In2Ga) 1.74 -0.03 0.11", "In 14 (5 O) 2.59 -0.37 -0.26", "Ga 37 (5 O, was 4 O) 2.62 -0.41 -0.76", "O 152 (InGa2) 2.65 0.02 -0.29", "In 2 (6 O, was 5 O) 2.74 -0.65 -0.73", "Ga 43 (4 O, was 5 O) 2.77 0.01 0.09", "O 147 (In2Zn, was In2GaZn) 2.78 -0.98 -0.52", "O 120 (In3Zn, was In2Ga) 2.79 -0.24 -0.06", "O 74 (InGa2) 3.13 -0.28 -0.56", "Ga 58 (4 O, was 5 O) 3.14 0.05 -0.24", "O 160 (Ga2Zn2) 3.15 0.34 -0.32", "Ga 45 (4 O) 3.34 0.28 -0.11", "O 133 (In2GaZn) 3.36 -0.01 -0.18", "O 169 (InGa2) 3.36 -0.63 -1.28", "O 155 (Ga3, was Ga3Zn) 3.39 0.36 0.05", "O 97 (In2Ga, was In3Ga) 3.43 -0.65 -0.26", "Zn 66 (4 O, was 5 O) 3.64 -0.05 -0.23", "O 129 (In2Ga) 3.68 -0.49 -0.40"]}, "initial-state_shifts_in_r²SCAN_of_the_cell's_101_O_other_than_a_hydroxyl's": {"mean_change_from_the_perfect_film_of_the_11_within_4_Å_eV": -0.34, "greatest_eV": {"here": 1.06, "at_the_same_sites_in_the_perfect_film": 1.05}, "number_over_+0.8_eV": {"here": 2, "at_the_same_sites_in_the_perfect_film": 1}}, "rough_addition_to_the_shifts_beside_the_defect_if_it_were_alone,_with_no_background_or_free_carriers,_as_a_point_charge_in_the_film's_calculated_static_permittivity_eV": -0.2, "mean_seconds_for_one_hole_on_16_vCPUs,_with_the_last_two_starting_from_r²SCAN's_orbitals": {"the start in PBEsol": 222, "r²SCAN": 335, "LAK": 439, "HSE06": 2819}, "run_times": ["r²SCAN ground state, with core levels and field gradients, in VASP, 2 runs (174 to 175 atoms): 665 to 959 s each on 16 vCPUs (Intel Xeon).", "single points with a core hole in r²SCAN, then LAK, then HSE06, in VASP, 3 runs (175 atoms): 2,798 to 4,935 s each on 16 vCPUs (AMD EPYC, Intel Xeon).", "LAK ground state, with core levels and field gradients, in VASP (175 atoms): 724 s on 16 vCPUs (Intel Xeon).", "HSE06 ground state, with core levels and field gradients, in VASP (175 atoms): 3,923 s on 16 vCPUs (AMD EPYC)."]}